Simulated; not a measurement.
{"formula": "Sr2GeSbAs", "space_group": "P2_1/m", "property": "plasma frequency and Fermi velocity", "method": {"name": "r²SCAN+rVV10", "program": "The DFT code and BoltzTraP2 26.3.1", "known_error": "In our tests on 28 metals, its plasma frequencies missed the measured ones by 13% in the median and were mostly too high, most of all in the magnets Fe and FeSn, at 1.7 and 2.6 times the measured."}, "notes": ["BoltzTraP2 interpolated the bands from 480 irreducible k-points. The sums over the Fermi surface are at 300 K, without spin–orbit coupling. The plasma frequency is Drude's, unscreened. All electrons are taken to have one mean free path λ, which isn't calculated. Correlations that make electrons heavier are left out."], "caution": "Some of these results are doubtful; see the notes after them.", "values": {"plasma_frequency_eV": 0.99, "rms_fermi_velocity_1e5_m_per_s": 3.01, "resistivity_times_mean_free_path_1e-16_ohm_m2": 165, "lowest_plasma_frequency_eV": 0.43, "highest_plasma_frequency_eV": 1.48, "resistivity_times_mean_free_path_along_best_axis_1e-16_ohm_m2": 80.6, "resistivity_times_mean_free_path_along_worst_axis_1e-16_ohm_m2": 730}, "structure": {"cell": {"a": 7.408, "b": 4.411, "c": 10.077, "beta": 107.03}, "sites": [["Sr", "2e", 0.231, 0.25, 0.4026], ["Sr", "2e", 0.2329, 0.25, -0.0173], ["Ge", "2e", 0.5041, 0.25, 0.8049], ["Sb", "2e", 0.699, 0.25, 0.328], ["As", "2e", 0.8312, 0.25, 0.8106]], "relaxed_in": "r²SCAN+rVV10", "starting_structure": "a calculated one from the Alexandria database"}, "ground_state": {"method": "r²SCAN+rVV10", "program": "dft", "energy_above_hull_meV_per_atom": 103, "magnetic_order": "none"}, "notes_on_the_results": {"notes": ["The plasma frequency is 1.48 eV along b, 0.74 at 7° from the normal to the bc plane and 0.43 at 7° from c, with a root mean square of 0.99. On their own k-mesh, these sums have 0.13 states per eV and atom at the Fermi level.", "The resistivity times λ is 80.6 × 10⁻¹⁶ Ω m² along b, 229 at 8° from a and 730 at 8° from the normal to the ab plane, with a harmonic mean of 165.", "In this method it has few carriers, whose number rests on a slight overlap of the bands, so these figures are only rough.", "The remaining notes are on the crystal's structure and ground state.", "The crystal's relaxation moved far from the starting structure."]}, "run_times": {"this_property": ["r²SCAN+rVV10 single point with band energies, 5 runs (10 atoms, 144 k-points): from 14 s (bands at 74 k-points) to 26 s (bands at 480 k-points) on 16 vCPUs (AMD EPYC), summing to 97 s.", "BoltzTraP2, band interpolation and Boltzmann transport, 3 runs (10 atoms, 4 bands): from 2 s (74 irreducible k-points) to 3 s (480 irreducible k-points) on 4 vCPUs (AMD EPYC), summing to 7 s.", "Together these used 26 vCPU-minutes."]}}